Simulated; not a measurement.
{"formula": "C22H24CuN14O6", "space_group": "P-1", "property": "orbital make-up of the electronic states", "method": {"name": "r²SCAN+rVV10, with Löwdin's projections of the states", "program": "our DFT code", "known_error": "In our tests on 61 crystals, our DFT code and VASP agreed within 0.05 eV on a centre and 1 point on a share nine times in ten, but another choice of orbitals often changes a share by 10 to 60% of itself, and typically moves a centre by 0.1 eV, or by 0.3 for an early metal's d and 0.7 for a metal's p."}, "notes": ["Our DFT code projects the states on free atoms' orbitals, made orthogonal by Löwdin's method, and our own script averages over energy, so counts and shares are approximate.", "A shell's centre is the mean energy of the middle 80% of its filled states, over all its element's atoms, and its marks are the means around their 10% and 90% points. Its count includes its share of the bonds, so a formally empty shell has one too.", "Energies are from the valence-band top, and states are counted down to −12 eV. A shell may have gaps between its marks, so its centre is a mean and needn't be a level. Weight in a distant band can pull a mark far out, and the centre too.", "The shares of the highest filled and the lowest empty state are means over any states that are degenerate with them. Those within 0.3 eV can differ, since a flatter band nearby can outweigh that state.", "The rest of the states lies in shells that aren't named, such as most elements' outer s, or in no orbital, as between the atoms. Most metals' empty p shells aren't projected on, so their neighbours' counts and shares take in part of that weight.", "The remaining notes are on the crystal's structure and ground state.", "r²SCAN binds monovalent Cu in oxides too weakly against divalent Cu and the metal, by about 0.1 eV for each Cu atom in our test against measurement. So it makes Cu₂O unstable against CuO and Cu, though the real one is stable.", "Without a U, the gap in r²SCAN+rVV10 of a compound with moments on an open d shell can be several times too narrow.", "r²SCAN+rVV10 can choose the wrong magnetic order, or give one to a crystal that really has none."], "caution": "Some of these results are doubtful; see the notes after them.", "values": {"filled_shells": {"Cu 3d": {"electrons_per_atom": 9.3, "centre_eV": -2.17, "lower_mark_eV": -4.5, "upper_mark_eV": -1.0}, "C 2p": {"electrons_per_atom": 2.5, "centre_eV": -5.31, "lower_mark_eV": -9.3, "upper_mark_eV": -1.6}, "O 2p": {"electrons_per_atom": 4.8, "centre_eV": -3.53, "lower_mark_eV": -7.5, "upper_mark_eV": -1.0}, "N 2p": {"electrons_per_atom": 3.3, "centre_eV": -4.64, "lower_mark_eV": -10.0, "upper_mark_eV": -1.4}, "H 1s": {"electrons_per_atom": 0.6, "centre_eV": -6.08, "lower_mark_eV": -9.5, "upper_mark_eV": -3.7}}, "shares_within_0.3_eV_of_the_valence_band_top_percent": {"O 2p": 35, "Cu 3d": 32, "N 2p": 18, "C 2p": 5, "H 1s": 1, "the rest": 9}, "shares_within_0.3_eV_of_the_conduction_band_bottom_percent": {"Cu 3d": 58, "O 2p": 20, "N 2p": 11, "C 2p": 2, "H 1s": 1, "the rest": 8}, "shares_of_the_highest_filled_state_percent": {"O 2p": 36, "Cu 3d": 32, "N 2p": 18, "C 2p": 5, "H 1s": 1, "the rest": 8}, "shares_of_the_lowest_empty_state_percent": {"Cu 3d": 58, "O 2p": 19, "N 2p": 11, "C 2p": 2, "H 1s": 1, "the rest": 8}, "other_spins_edge_below_the_valence_band_top_eV": 0.41, "other_spins_edge_above_the_conduction_band_bottom_eV": 0.95, "top_and_bottom_have_opposite_spins": true}, "structure": {"cell": {"a": 6.535, "b": 9.108, "c": 10.895, "alpha": 92.36, "beta": 100.63, "gamma": 96.59}, "sites": [["Cu", "1a", 0, 0, 0], ["C", "2i", 0.1649, 0.2867, 0.9172], ["C", "2i", 0.165, 0.309, 0.1127], ["C", "2i", 0.1918, 0.9753, 0.2389], ["C", "2i", 0.2384, 0.0047, 0.3785], ["C", "2i", 0.2422, 0.4292, 0.5166], ["C", "2i", 0.2526, 0.5794, 0.3754], ["C", "2i", 0.2725, 0.5483, 0.8882], ["C", "2i", 0.2896, 0.6174, 0.6939], ["C", "2i", 0.3284, 0.6909, 0.9426], ["C", "2i", 0.3458, 0.7657, 0.7346], ["C", "2i", 0.3652, 0.8008, 0.8618], ["O", "2i", 0.0156, 0.0123, 0.1818], ["O", "2i", 0.3165, 0.9215, 0.1813], ["O", "2i", 0.2925, 0.1238, 0.6857], ["N", "2i", 0.126, 0.2083, 0.0121], ["N", "2i", 0.2238, 0.4278, 0.9601], ["N", "2i", 0.2246, 0.4441, 0.0846], ["N", "2i", 0.2327, 0.4317, 0.3948], ["N", "2i", 0.2531, 0.5101, 0.7681], ["N", "2i", 0.2667, 0.5701, 0.5673], ["N", "2i", 0.2744, 0.6676, 0.477], ["H", "2i", 0.1045, 0.9623, 0.419], ["H", "2i", 0.1608, 0.2475, 0.8218], ["H", "2i", 0.1482, 0.2836, 0.2064], ["H", "2i", 0.2355, 0.3331, 0.5715], ["H", "2i", 0.2526, 0.6216, 0.2841], ["H", "2i", 0.2663, 0.1245, 0.4001], ["H", "2i", 0.2011, 0.0534, 0.7217], ["H", "2i", 0.3382, 0.7157, 0.0416], ["H", "2i", 0.3748, 0.9541, 0.4208], ["H", "2i", 0.3713, 0.8484, 0.6689], ["H", "2i", 0.4107, 0.9147, 0.8981], ["H", "2i", 0.4342, 0.1137, 0.7304]], "relaxed_in": "r²SCAN+rVV10", "starting_structure": "a measured one from the Crystallography Open Database"}, "ground_state": {"method": "r²SCAN+rVV10", "program": "our DFT code", "energy_above_hull_meV_per_atom": 224, "magnetic_order": "ferromagnetic", "kind_of_order_is_decided_in_this_method": false}, "notes_on_the_results": {"notes": ["What a shell has below the lowest energy that is counted, as in the 2s bands of N, O and F, is left out, so its count can be short. That limit may run through a band here, so the marks and centres of N 2p may depend on it.", "The remaining notes are on the crystal's structure and ground state.", "Its volume ends 6% smaller than in the measured structure from which it began. The calculation leaves out thermal and zero-point expansion.", "The magnetic order is undecided, since the lowest states are too close to rank with confidence."]}, "run_times": {"this_property": ["Our DFT code, r²SCAN+rVV10 single point with density of states (67 atoms, 36 k-points, 324-point k-mesh for the density of states, spin-polarised): 5.0 min on 16 vCPUs (AMD EPYC)."]}}